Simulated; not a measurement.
{"formula": "Ba3CdTa2O9", "space_group": "P-3m1", "property": "point defect", "of": {"defect": "Cd vacancy"}, "method": {"name": "r²SCAN supercell at one k-point, searched from several starting structures in PBEsol, corrected for its size, and set against HSE06's band edges", "program": "VASP 6.6.1, with our DFT code for the band edges and the permittivity, and pydefect 0.10.1 for the correction"}, "notes": ["Charges from +4 to −2 were calculated, in a supercell of 90 atoms whose images lie 10.2 Å apart. There, at one mean-value k-point, away from Γ, VASP relaxed 36 defect structures with PBEsol, and then, with r²SCAN, the best at each charge that the defect held. A relaxation stops, often at its first step in the second functional, once it is predicted to gain under 4 meV more in the first or 8 meV in the second, and that gain is counted. One that runs out of steps may have up to 50 meV left. The size correction (after Kumagai and Oba) uses a static permittivity of 32 to 52 by axis.", "At a charge of 0 or above, the vacancy's holes can bond the anions around it in many ways. So further starting structures brought those anions together, or moved one towards the empty site. The most promising new structures, if any, were also relaxed in r²SCAN, and count where it finds them clearly lower. A still lower one isn't ruled out.", "Each charge's spin was chosen at a k-point that splits degenerate levels, and in PBEsol unless another came close there, so a higher one may be the true one. Only the nearest neighbours are listed, so longer bonds may be left out. In such a compound of Ta, HSE06's gap may be too wide as well as too narrow, and the levels' depths err with it. The edges' error also passes into the formation energies of charged states, and of those with a shallow or localised carrier.", "The remaining notes are on the crystal's structure and ground state.", "In a wide-gap oxide of Ti, V, Nb, Ta, Mo or W, the gap in r²SCAN is typically 0 to 15% below the measured edge of absorption, by our tests.", "With spin–orbit coupling a gap in r²SCAN is usually too narrow, so it needn't be nearer the real one than the gap without."], "caution": "Some of these results are doubtful; see the notes after them.", "values": {"host_band_gap_eV": 5.09, "stable_charges": [4, 2, -2], "further_charges_may_be_stable": true, "transition_levels": [{"charges": "+4/+2", "above_valence_band_eV": null, "below_conduction_band_eV": null}, {"charges": "+2/-2", "above_valence_band_eV": 1.19, "below_conduction_band_eV": 3.9}], "formation_energy_with_fermi_level_at_valence_band_top_eV": {"+4": null, "+3": null, "+2": null, "+1": 1.92, "0": 3.92, "-2": 5.35}, "formation_energy_with_fermi_level_in_mid_gap_eV": 0.25, "growth_for_these_energies": {"favours_the_defect": "most", "chemical_potentials_from_elements_at_0_K_eV": {"Cd": -2.15}, "in_equilibrium_with": ["O₂ gas at 1000 K and 1 bar", "solid Ba₄Ta₂O₉ from the Materials Project", "solid Ba₅Ta₄O₁₅ from the Materials Project"]}, "opposite_growth": {"chemical_potentials_from_elements_at_0_K_eV": {"Cd": 0.0}, "in_equilibrium_with": ["elemental Cd"], "adds_to_formation_energy_eV": 2.16}, "unpaired_electrons": {"+4": null, "+2": null, "-2": 0}}, "structure": {"cell": {"a": 5.885, "c": 7.273}, "sites": [["Ba", "1a", 0, 0, 0], ["Ba", "2d", "1/3", "2/3", 0.3369], ["Cd", "1b", 0, 0, 0.5], ["Ta", "2d", "1/3", "2/3", 0.832], ["O", "3e", 0.5, 0, 0], ["O", "6i", 0.1767, 0.8233, 0.6864]], "relaxed_in": "r²SCAN", "starting_structure": "a calculated one from the Materials Project"}, "ground_state": {"method": "r²SCAN", "program": "our DFT code", "energy_above_hull_meV_per_atom": 0, "magnetic_order": "none"}, "notes_on_the_results": {"notes": ["Aligned by the mean electrostatic potential, HSE06's valence-band top lies 0.74 eV below r²SCAN's, and its conduction-band bottom 0.28 eV above r²SCAN's, whose gap is 4.07 eV with the supercell's settings. These values leave out spin–orbit coupling, which narrows the ground state's gap by 0.14 eV. Unless it is said below, a deep level stays put while those edges move, so its depth changes by that edge's shift.", "A charge between +4 and +2 may be stable too. The level (+2/−2) takes more than one electron at once (negative U), and there the charge +1 lies 0.16 eV higher, 0 lies 0.96 eV higher and −1 lies 0.22 eV higher with its hole self-trapped (and its self-interaction taken out).", "At a charge of −2, its 6 nearest O (at first 2.25 Å away) move about 0.05 Å outwards. At a charge of +2, with two unpaired electrons and 88% of the atoms' spin on two O, one O atom nearby moves 1.2 Å towards the site, and then has 1 O at 1.24 Å, while one other O atom moves 1.1 Å towards the site. At a charge of +4, one O atom nearby moves 2.2 Å, into the empty site, and then has 2 O at 1.42 to 1.52 Å, while one other O atom moves 1.6 Å, and 4 atoms have between them formed 3 O–O bonds of 1.42 to 1.52 Å.", "Where this defect's charge is +4, +3, +2 or +1, an atom has left its site, or a carrier lies some way off, so the defect has no clear centre. The size correction's point charge is then put at whichever of several places, among the defect's parts, makes the correction largest. One point charge describes so extended a defect only roughly, so those energies and their levels are less sure.", "With the Fermi level at the valence-band top, Ta on Cd's site and a distant vacancy of Ta together cost 1.2 eV less, so there this vacancy may turn into such a pair.", "With the Fermi level at the valence-band top, the formation energy is 4.38 eV at a charge of −1. By these runs that charge is never stable.", "O₂ is taken as no richer than at 1000 K and 1 bar, and all else is at 0 K. With the Fermi level near enough to the valence-band top, or less than 2.42 eV below the conduction-band bottom, its energy is below zero, so it would form until it had pushed the Fermi level back.", "Separate calculations, on this crystal or similar ones, suggest that, at a charge of +4, +3 or +2, the vacancy may have a lower structure than this search found. So the values that this is estimated to change most aren't given, and others may be off by some tenths of an eV. The other values and notes are for the structures that were found, which may persist behind a barrier that wasn't calculated.", "At one or more charges, the potentials at the distant atoms, on which the correction for the supercell's size is aligned, disagree among themselves. So that correction is unusually uncertain there, and the values that it's likeliest to spoil aren't given."], "on_the_method": {"known_error": "This sort of defect wasn't checked systematically, but donors' levels deeper than 0.1 eV were 0.4 eV from measured ones on average, and anion vacancies' 0.6 eV; formation energies were 0.5 eV off for Schottky and Frenkel pairs, nearly all in halides, and a like calculation of neutral oxygen vacancies was 0.8 eV off."}}, "run_times": {"this_property": ["Our DFT code, r²SCAN single point (15 atoms, 4×4×4 k-mesh): 4 s on 4 vCPUs (AMD EPYC 9R45).", "Our DFT code, HSE06 single point with band energies (15 atoms, 36 k-points, bands at 3 k-points): 76 s on 16 vCPUs (Intel Xeon).", "Our DFT code, r²SCAN single point with band energies (15 atoms, 100 k-points, bands at 4 k-points): 16 s on 4 vCPUs (Intel Xeon).", "Our DFT code, r²SCAN DFPT Γ-point phonons, permittivity and Born charges with their ground state (15 atoms, 4×4×4 k-mesh, further k-points of its own for the field's response): 34 s on 16 vCPUs (AMD EPYC).", "pydefect, finite-size charge corrections, 45 runs: 1 to 4 s each on 4 vCPUs, summing to 1.7 min.", "Its runs, timed or not, include those on the perfect crystal, and any on an element, but not those behind its hull of competing phases."]}}